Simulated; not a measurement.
{"formula": "Y2NiPd3Ge4", "space_group": "P-4m2", "property": "orbital make-up of the electronic states", "method": {"name": "r²SCAN, with Löwdin's projections of the states", "program": "our DFT code", "known_error": "In our tests on 61 crystals, our DFT code and VASP agreed within 0.05 eV on a centre and 1 point on a share nine times in ten, but another choice of orbitals often changes a share by 10 to 60% of itself, and typically moves a centre by 0.1 eV, or by 0.3 for an early metal's d and 0.7 for a metal's p."}, "notes": ["Our DFT code projects the states on free atoms' orbitals, made orthogonal by Löwdin's method, and our own script averages over energy, so counts and shares are approximate.", "A shell's centre is the mean energy of the middle 80% of its filled states, over all its element's atoms, and its marks are the means around their 10% and 90% points. Its count includes its share of the bonds, so a formally empty shell has one too.", "Energies are from the Fermi level, and states are counted down to −12 eV, or −17 for Y 4d, Ge 4s and Ge 4p. A shell may have gaps between its marks, so its centre is a mean and needn't be a level. Weight in a distant band can pull a mark far out, and the centre too.", "Densities of states are of both spins, and are converged to about 5%, except beside narrow peaks and in dips. Those at the Fermi level are averaged over about 0.1 eV, so beside a steep edge they take in its tail.", "The rest of the states lies in shells that aren't named, such as most elements' outer s, or in no orbital, as between the atoms. Most metals' empty p shells aren't projected on, so their neighbours' counts and shares take in part of that weight.", "The d shell of Y is wide enough to take in part of the neighbours' states, so its weight in the filled states and at the Fermi level can be too high."], "structure": {"cell": {"a": 4.143, "c": 10.362}, "sites": [["Y", "2g", 0, 0.5, 0.2404], ["Ni", "1a", 0, 0, 0], ["Pd", "1b", 0.5, 0.5, 0], ["Pd", "2g", 0, 0.5, 0.6387], ["Ge", "1c", 0.5, 0.5, 0.5], ["Ge", "1d", 0, 0, 0.5], ["Ge", "2g", 0, 0.5, 0.874]], "relaxed_in": "r²SCAN", "starting_structure": "a calculated one from the Alexandria database"}, "values": {"filled_shells": {"Y 4d": {"electrons_per_atom": 2.0, "centre_eV": -2.51, "lower_mark_eV": -7.7, "upper_mark_eV": -0.3}, "Ni 3d": {"electrons_per_atom": 8.9, "centre_eV": -1.82, "lower_mark_eV": -3.0, "upper_mark_eV": -0.7}, "Pd 4d": {"electrons_per_atom": 9.2, "centre_eV": -3.97, "lower_mark_eV": -5.5, "upper_mark_eV": -2.1}, "Ge 4s": {"electrons_per_atom": 1.4, "centre_eV": -9.09, "lower_mark_eV": -11.0, "upper_mark_eV": -3.0}, "Ge 4p": {"electrons_per_atom": 2.9, "centre_eV": -3.51, "lower_mark_eV": -6.4, "upper_mark_eV": -0.7}}, "states_at_the_fermi_level_per_eV_per_atom": 0.55, "mean_states_per_eV_per_atom_in_ranges_from_the_fermi_level": {"−1.5 to 0 eV": 0.6, "−0.3 to 0 eV": 0.57, "0 to 0.3 eV": 0.46, "0 to 1.5 eV": 0.38}, "shares_at_the_fermi_level_percent": {"Ge 4p": 30, "Y 4d": 28, "Ni 3d": 17, "Pd 4d": 15, "Ge 4s": 5, "the rest": 6}, "states_at_the_fermi_level_per_eV_per_atom_of_its_element": {"Y 4d": 0.76, "Ni 3d": 0.93, "Pd 4d": 0.27, "Ge 4s": 0.063, "Ge 4p": 0.41}}, "ground_state": {"method": "r²SCAN", "program": "our DFT code", "energy_above_hull_meV_per_atom": 59, "magnetic_order": "none"}, "notes_on_the_results": {"notes": ["Within 1.5 eV of the Fermi level the density of states, per eV and atom and averaged over about 0.1 eV, is highest (0.91) at the lower end of that range. Within 1.5 eV of the Fermi level it is lowest (0.14) at the upper end of that range."]}, "run_times": {"this_property": ["Our DFT code, r²SCAN single point with density of states (10 atoms, 324 k-points, 1,792-point k-mesh for the density of states): 32 s on 16 vCPUs (AMD EPYC)."]}}